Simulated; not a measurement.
{"property": "core-level binding energies and their shifts (XPS)", "surface": "amorphous SiO₂ with 4.1 OH per nm²", "species": "What this step leaves on the surface.", "step": "Co-reactant's ligand exchange, on amorphous SiO₂ with 4.1 OH per nm²: first SiMe₂(NMe₂)₂ binds at O–H and loses NMe₂ as HNMe₂; and in this step H₂O replaces the grafted group's NMe₂ with OH, releasing HNMe₂", "equation": "O–SiMe₂(NMe₂)* + H₂O → O–SiMe₂(OH)* + HNMe₂", "notation": "A star marks what is bound to the surface. The atoms before a grafted atom count the surface's hydrogens that its ligands have taken, and it may be bonded to more. Me is methyl and NMe₂ is dimethylamido.", "molecules": ["SiMe₂(NMe₂)₂, bis(dimethylamino)dimethylsilane", "H₂O, water", "HNMe₂, dimethylamine"], "structure_from": "r²SCAN+rVV10 in our DFT code relaxed it, after a search with a learned potential. In that functional the step's energy is -0.43 eV, where a negative one is downhill. That doesn't show that the step occurs, and the product may have lower forms.", "series": ["Core levels after a step on several surfaces: first SiMe₂(NMe₂)₂ binds at X–H and loses NMe₂ as HNMe₂; and in this step H₂O replaces the grafted group's NMe₂ with OH, releasing HNMe₂, changing the surface", "Core levels after a step on amorphous SiO₂ with 4.1 OH per nm²: first SiMe₂L₂ binds at O–H and loses L as HL; and in this step H₂O replaces the grafted group's L with OH, releasing HL, changing the ligand L", "Core levels after a step on amorphous SiO₂ with 4.1 OH per nm²: first a precursor of Si binds at O–H and loses NMe₂ as HNMe₂; and in this step H₂O replaces the grafted group's NMe₂ with OH, releasing HNMe₂, changing the rest of the precursor"], "slab": "The slab was cut from a glass that the learned potential PET-MAD-S 1.6 quenched from the melt, and that r²SCAN+rVV10 relaxed to zero stress. Its lower part is held, and the cut bonds there are capped with H or OH. That potential chose which silanols to condense, and annealed the top, and r²SCAN+rVV10 then chose among several forms. Here its cell has 61 O, 30 Si, 18 H and 2 C in all, on 1.45 nm², which makes 0.69 of the added species per nm². This is one patch of 1.5 nm² of one glass, whose sites differ from each other and from other patches'. It has strained small rings, and hollows about 5 Å deep. The clean face is metastable, as a rearranged form of a slab of 101 atoms lies about 1.6 eV lower in r²SCAN+rVV10.", "definition": "A binding energy is the energy that takes one electron out of that atom's core shell, with the other electrons relaxed and the nuclei held, as in the main line of an X-ray photoelectron spectrum (XPS). It counts from the clean face's vacuum level, with the substrate's own lines held where they are on the clean face, as spectra are aligned in practice. A measured spectrum counts from the sample's Fermi level, and so lies several eV lower, so it's the distances between the lines here, the substrate's included, that compare with one. A shift is this line less the other, so that a positive one is a higher binding energy. Its initial-state part is the change in the depth of the shell's Kohn–Sham level without a hole, and its final-state part is the rest, which is negative where the hole is better screened. Satellites, multiplets and vibrations are left out.", "method": "Plane-wave PAW DFT in VASP 6.6.1, in r²SCAN, HSE06 and PBEsol, all on that one structure, with a cutoff of 450 eV, real-space projectors, Gaussian smearing of 0.05 eV, the Γ point, and the Coulomb kernel cut off across the vacuum. The PAW files are O, Si_GW, H and C. Each energy is the difference of two self-consistent total energies, with and without the hole (ΔSCF). The hole is spherical and has no spin, and the rest of the core is frozen. The runs have no spin. The electron leaves the slab. Our own classical correction turns the thin slab, with a hole in every cell, into a thick solid with one hole. It treats the hole as a charge in a layered dielectric (after Komsa and Pasquarello, Phys. Rev. Lett. 110, 095505, 2013), whose permittivity is the slab's own answer to a field in r²SCAN. With a hole the bands' fillings are held, with few or no empty bands, so VASP's warnings of too few bands and of their order are expected. The energy is minimised until a step gains under 3 meV, or for at most 16 steps (twice, if those still gain over 30), in PBEsol from the ground state's orbitals, and then in each other functional from the last one's. That aims at the state which grows out of the ground state, though where the hole pulls an empty level down, electrons can drift into it. Charges are Bader's, from critic2, and count the hole's own. They're only a rough guide to a shift, since a hole makes its atom's basin swell, and the border between two atoms of one element moves easily. So a species' gain of Bader electrons overstates what the hole draws from the slab, most of all where its atom is bonded to the surface. A bond here is a distance within about 0.4 Å of the sum of two covalent radii. For H that is 0.3 Å, so a line's fragment may be named without an H that bridges to the surface.", "scale": "The calculation gives only differences, so each functional is made to match one measured line of each element, which no shift depends on: Si 2p3/2 at 107.1 eV in SiH4 gas (our estimate from the 107.3 eV that Ozaki et al., 2016 give for Si 2p, which we take for the doublet's centre); O 1s at 539.9 eV in H2O gas (as given by Ozaki et al., 2016); C 1s at 290.84 eV in CH4 gas (as given by Wang and Chong, 2025).", "known_errors": "Our lab check was on OH, water and small molecules on oxides, half of them on TiO₂. r²SCAN missed 14 measured shifts between two lines of one element in one sample by 0.30 eV on average, or 11% of their mean size (HSE06 by 0.31 eV and PBEsol by 0.29 eV), and by 1.1 at most, and had the right sign in 14 of the 14 of 0.2 eV or more. It missed 4 distances between lines of unlike elements by 0.34 eV on average, or 0.16% (HSE06 by 0.26 eV and PBEsol by 0.53 eV), and by 0.5 at most. That met our own marks. It had no case like this one, with such a species on this sort of substrate, so these values' errors may be larger. On the molecules by which we chose the PAW files, r²SCAN's shifts differed on average from those of all-electron PySCF, whose whole core relaxes, by 0.18 eV for Si (7%; 6 molecules; 0.11 eV in the final-state part alone), 0.03 eV for O (2%; 8 molecules; 0.05 eV in the final-state part alone) and 0.05 eV for C (1%; 10 molecules; 0.03 eV in the final-state part alone). In tests on a few insulators and semiconductors, a line moved by 0.03 eV on average and 0.16 at most with the holes twice as far apart, at the same coverage (21 holes, in PBEsol); by 0.03 eV on average and 0.10 at most with a thicker slab (9 holes, in PBEsol); by 0.01 eV on average and 0.08 at most with a finer k-mesh (15 holes, in PBEsol); by 0.03 eV on average and 0.13 at most with a cutoff of 600 eV and exact projectors (9 holes, in r²SCAN). Between our thin slabs of one compound, the distance of the substrate's own lines from each other varies by up to about 0.4 eV (0.7 in SrTiO₃). No shift of a surface species from a free molecule was checked against measurements, and such a one also has the error of the face's vacuum level. The lines are for this coverage, and include the field of the species in the other cells. In three PBEsol tests outside metals, a quarter of the coverage moved a line by 0.14 to 0.37 eV, or 14 to 27% of the species' change to the vacuum level. A line also depends on its structure: bonds 0.02 Å shorter moved one molecule's Hf 4f by 0.22 eV.", "substrate": {"about": "Its own lines are of a hole on one atom near the clean slab's middle, which is only 5 Å under its outermost atoms, moved by their initial-state shifts to the mean of that element's atoms there.", "binding_energy_eV": {"Si 2p3/2": {"r²SCAN": 108.86, "HSE06": 108.91, "PBEsol": 108.59}, "O 1s": {"r²SCAN": 538.2, "HSE06": 538.17, "PBEsol": 538.16}}, "standard_deviation_of_those_atoms'_levels_in_r²SCAN_eV": {"Si": 0.18, "O": 0.16}, "electronic_permittivity_in_the_slab's_middle_in_r²SCAN": 2.3, "change_of_the_vacuum_level_from_the_clean_face's_in_r²SCAN_eV": 0.03}, "lines": [{"line": "Si 2p3/2", "atom": "Si1", "which_is": "Si in C2H7OSi, bonded to O and 2 C, and to O of the surface", "atoms_like_it_with_itself": 1, "bond_lengths_ang": {"O": [1.67], "C": [1.84, 1.85], "surface O": [1.64]}, "height_over_the_clean_face's_outermost_heavy_atom_ang": 0.3, "binding_energy_eV": {"r²SCAN": 107.42, "HSE06": 107.45, "PBEsol": 107.3}, "shifts": [{"from": "the substrate's own line", "eV": {"r²SCAN": -1.44, "HSE06": -1.46, "PBEsol": -1.29}, "initial-state_part_in_r²SCAN_eV": -1.47, "final-state_part_in_r²SCAN_eV": 0.03}, {"from": "free SiMe2(NMe2)2's Si bonded to 2 N and 2 C", "eV": {"r²SCAN": 1.48, "HSE06": 1.48, "PBEsol": 1.4}, "initial-state_part_in_r²SCAN_eV": 1.68, "final-state_part_in_r²SCAN_eV": -0.2}], "in_r²SCAN": {"bader_charge_without_and_with_the_hole_e": [3.01, 2.54], "species'_gain_of_bader_electrons_with_the_hole": 0.21, "correction_for_the_hole's_images_already_included_eV": 2.4}}, {"line": "O 1s", "atom": "O2", "which_is": "O in C2H7OSi, bonded to H and Si", "atoms_like_it_with_itself": 1, "bond_lengths_ang": {"H": [0.96], "Si": [1.67]}, "hydrogen_bonds": ["accepted from O, 1.67 Å from the H"], "height_over_the_clean_face's_outermost_heavy_atom_ang": -0.6, "binding_energy_eV": {"r²SCAN": 538.62, "HSE06": 538.58, "PBEsol": 538.57}, "shifts": [{"from": "the substrate's own line", "eV": {"r²SCAN": 0.42, "HSE06": 0.41, "PBEsol": 0.4}, "initial-state_part_in_r²SCAN_eV": 0.04, "final-state_part_in_r²SCAN_eV": 0.38}, {"from": "free H2O's O bonded to 2 H", "eV": {"r²SCAN": -1.28, "HSE06": -1.32, "PBEsol": -1.33}, "initial-state_part_in_r²SCAN_eV": 0.89, "final-state_part_in_r²SCAN_eV": -2.17}], "in_r²SCAN": {"bader_charge_without_and_with_the_hole_e": [-1.47, -0.85], "species'_gain_of_bader_electrons_with_the_hole": 0.12, "correction_for_the_hole's_images_already_included_eV": 2.31}}, {"line": "C 1s", "atom": "C3", "which_is": "C in C2H7OSi, bonded to 3 H and Si", "atoms_like_it_with_itself": 2, "bond_lengths_ang": {"H": [1.09, 1.09, 1.09], "Si": [1.84]}, "height_over_the_clean_face's_outermost_heavy_atom_ang": 1.9, "binding_energy_eV": {"r²SCAN": 289.94, "HSE06": 289.98, "PBEsol": 289.97}, "shifts": [{"from": "free SiMe2(NMe2)2's C bonded to 3 H and Si", "eV": {"r²SCAN": 0.36, "HSE06": 0.38, "PBEsol": 0.34}, "initial-state_part_in_r²SCAN_eV": 0.68, "final-state_part_in_r²SCAN_eV": -0.32}], "in_r²SCAN": {"bader_charge_without_and_with_the_hole_e": [-0.71, -1.39], "species'_gain_of_bader_electrons_with_the_hole": 0.07, "correction_for_the_hole's_images_already_included_eV": 2.54}}, {"line": "O 1s", "atom": "O4", "which_is": "surface O bonded to Si, and to Si of the species", "atoms_like_it_with_itself": 1, "bond_lengths_ang": {"Si": [1.6], "species Si": [1.64]}, "height_over_the_clean_face's_outermost_heavy_atom_ang": -0.4, "binding_energy_eV": {"r²SCAN": 537.8, "HSE06": 537.76, "PBEsol": 537.79}, "shifts": [{"from": "the substrate's own line", "eV": {"r²SCAN": -0.4, "HSE06": -0.41, "PBEsol": -0.38}, "initial-state_part_in_r²SCAN_eV": -0.47, "final-state_part_in_r²SCAN_eV": 0.07}], "in_r²SCAN": {"bader_charge_without_and_with_the_hole_e": [-1.63, -0.9], "correction_for_the_hole's_images_already_included_eV": 2.3}}], "agreement_of_the_functionals": {"shifts_whose_sign_they_agree_on": 6, "shifts_whose_sign_they_disagree_on": 0, "their_mean_span": "0.07 eV, or 7% of the shifts' mean size"}, "clean_face's_top_atoms'_binding_energies_in_r²SCAN_eV": ["O bonded to H and Si, 0.0 Å deep: 537.80", "O bonded to H and Si, 0.4 Å deep: 538.92", "Si bonded to 4 O, 1.7 Å deep: 108.88", "O bonded to 2 Si, 2.8 Å deep: 538.15"], "structure": {"about": "In Å, with z along the outward normal. The atoms with lines are numbered, and the rest of the species and the slab's nearest atoms follow.", "cell_ang": [[12.048, 0.0, 0.0], [-0.184, 12.041, 0.0], [0.0, 0.0, 23.0]], "atoms": ["Si1 0.00 0.00 0.00", "O2 0.24 1.39 -0.90", "C3 -0.69 0.59 1.60", "O4 -1.13 -0.94 -0.74", "H -1.63 1.12 1.45", "H -0.89 -0.25 2.27", "H 0.00 1.27 2.11", "C 1.58 -0.94 0.09", "H 2.34 -0.40 0.65", "H 1.99 -1.12 -0.91", "H 1.44 -1.92 0.56", "H 0.82 1.35 -1.67", "Si -2.10 -1.11 -2.00", "H -0.70 2.75 -0.74", "O 1.28 2.73 -3.79", "O -1.71 0.02 -3.09", "O 2.56 -2.24 -3.20", "O -1.88 -2.63 -2.59", "O -1.34 3.50 -0.65", "O -3.65 -0.86 -1.63", "O 1.55 0.10 -4.23", "Si 0.90 1.49 -4.81", "Si 3.17 -3.58 -2.51", "O 4.37 -3.16 -1.53", "H -3.13 3.15 -0.57", "O 2.08 -4.36 -1.59", "Si 1.62 -1.54 -4.33", "Si 0.78 4.30 -3.72"]}, "run_times": ["the ground state of a slab in VASP, in PBEsol and then r²SCAN and then HSE06, with its answer to a field (111 atoms): 941 s on 16 vCPUs (AMD EPYC).", "a core hole of a slab in VASP, in PBEsol and then r²SCAN and then HSE06, 4 runs (111 atoms): 542 to 698 s each on 16 vCPUs (AMD EPYC, Intel Xeon)."]}